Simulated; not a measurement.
{"formula": "Fe5V14O32", "space_group": "P1", "property": "magnetic ground state among collinear orders", "method": {"name": "r²SCAN+U (U = 2.5 eV on Fe and 1 eV on V)", "program": "dft", "known_error": "On oxides and halides with a U in our tests, it told rightly whether a magnet has a net moment or is an antiferromagnet in 158 of 184, missed measured ordered moments by 0.3 μB on average, and gave an order to 10 of 11 that really have none. Its competing phases and elements may have used any of our builds. Put on one zero, their energies agreed within 0.13 meV per atom in nine of ten, but about one magnetic run in fifty ended in another state."}, "notes": ["The moments are spins alone, and a site's is that within a sphere whose radius is about 0.4 of its atom's shortest bond.", "A label such as Fe1 counts that element's sites, in the structure's order.", "Moments that are too large can reverse the polarisation's sign, as they do in iron."], "caution": "Some of these results are doubtful; see the notes after them.", "values": {"magnetic_order": "ferrimagnetic", "kind_of_order_is_decided_in_this_method": false, "net_moment_μB_per_formula_unit": 9.89, "magnetisation_T": 0.21, "site_moments_μB": {"Fe1": 3.95, "Fe2": -3.27, "Fe3": -3.26, "Fe4": 3.98, "Fe5": 3.73, "V1": 1.45, "V2": -1.37, "V3": 0.94, "V4": 0.85, "V5": -1.4, "V6": -0.82, "V7": -0.84, "V8": 0.93, "V9": -0.81, "V10": 1.43, "V11": 0.76, "V12": 0.76, "V13": -0.83, "V14": 1.42, "O1": -0.03, "O2": 0.11, "O3": -0.08, "O4": -0.05, "O5": 0.11, "O6": 0.12, "O7": 0.08, "O8": -0.07, "O9": 0.04, "O12": 0.1, "O13": -0.08, "O14": 0.05, "O15": 0.09, "O17": 0.11, "O18": -0.13, "O20": 0.1, "O22": -0.08, "O23": 0.11, "O24": 0.11, "O25": -0.05, "O26": 0.06, "O27": 0.05, "O29": 0.09, "O30": 0.06, "O31": 0.19, "O32": -0.11}, "spin_polarisation_at_fermi_level_percent": -3, "list_of_orders": [{"order": "the ground state's order (spins opposed in all of the Fe1–V5 pairs at 3.06 Å, none of the Fe4–V10 pairs at 3.10 Å, all of the V11–V2 pairs at 3.17 Å, none of the Fe5–V4 pairs at 3.27 Å, all of the Fe1–V9 pairs at 3.52 Å, all of the Fe4–V6 pairs at 3.52 Å and all of the Fe4–V13 pairs at 3.54 Å)", "energy_meV_per_magnetic_atom": -25}, {"order": "spins opposed in all of the Fe1–V5 pairs at 3.06 Å, all of the Fe4–V10 pairs at 3.10 Å, all of the V11–V2 pairs at 3.17 Å, none of the Fe5–V4 pairs at 3.27 Å, all of the Fe1–V9 pairs at 3.52 Å, none of the Fe4–V6 pairs at 3.52 Å and none of the Fe4–V13 pairs at 3.54 Å", "energy_meV_per_magnetic_atom": -21}, {"order": "spins opposed in all of the Fe1–V5 pairs at 3.06 Å, all of the Fe4–V10 pairs at 3.10 Å, all of the V11–V2 pairs at 3.17 Å, all of the Fe5–V4 pairs at 3.27 Å, all of the Fe1–V9 pairs at 3.52 Å, none of the Fe4–V6 pairs at 3.52 Å and none of the Fe4–V13 pairs at 3.54 Å", "energy_meV_per_magnetic_atom": -19.9}, {"order": "parallel spins", "energy_meV_per_magnetic_atom": 0}]}, "structure": {"cell": {"a": 5.816, "b": 5.873, "c": 18.499, "alpha": 90.33, "beta": 89.88, "gamma": 119.47}, "sites": [["Fe", "1a", 0, 0, 0], ["Fe", "1a", 0.0062, 1.0012, 0.3027], ["Fe", "1a", 0.678, 0.3373, 0.05], ["Fe", "1a", 0.6754, 0.3377, 0.2514], ["Fe", "1a", 0.9984, 0.9849, 0.7905], ["V", "1a", 0.0187, 1.0058, 0.5019], ["V", "1a", 0.0149, 0.5011, 0.8814], ["V", "1a", 0.0274, 0.5085, 0.3911], ["V", "1a", 0.1678, 0.3481, 0.6456], ["V", "1a", 0.1793, 0.8323, 0.1352], ["V", "1a", 0.176, 0.3462, 0.1415], ["V", "1a", 0.4926, 0.4969, 0.8901], ["V", "1a", 0.5108, 0.9925, 0.3905], ["V", "1a", 0.4901, 0.9842, 0.8913], ["V", "1a", 0.5075, 0.5106, 0.3898], ["V", "1a", 0.6541, 0.2987, 0.7419], ["V", "1a", 0.6515, 0.8171, 0.6309], ["V", "1a", 0.6626, 0.8348, 0.1421], ["V", "1a", 0.6668, 0.3419, 0.5527], ["O", "1a", 0.0115, 0.001, 0.192], ["O", "1a", 0.0096, 0.4863, 0.1897], ["O", "1a", 0.1607, 0.333, 0.4396], ["O", "1a", 0.1784, 0.8421, 0.4375], ["O", "1a", 0.1883, 0.8475, 0.9391], ["O", "1a", 0.1922, 0.3359, 0.9391], ["O", "1a", 0.2996, 0.1518, 0.0744], ["O", "1a", 0.3074, 0.196, 0.5659], ["O", "1a", 0.3407, 0.6786, 0.3338], ["O", "1a", 0.3466, 0.6601, 0.0846], ["O", "1a", 0.355, 0.6729, 0.8333], ["O", "1a", 0.367, 0.1791, 0.8224], ["O", "1a", 0.3552, 0.6791, 0.5901], ["O", "1a", 0.3867, 0.1897, 0.3263], ["O", "1a", 0.5154, 0.4984, 0.1869], ["O", "1a", 0.5146, 0.4855, 0.6881], ["O", "1a", 0.5252, 1.0019, 0.1907], ["O", "1a", 0.5375, 0.0187, 0.6983], ["O", "1a", 0.6814, 0.3338, 0.9393], ["O", "1a", 0.6789, 0.8341, 0.9361], ["O", "1a", 0.6798, 0.3354, 0.4469], ["O", "1a", 0.6891, 0.8605, 0.4384], ["O", "1a", 0.8179, 0.6258, 0.8212], ["O", "1a", 0.82, 0.174, 0.8234], ["O", "1a", 0.827, 0.7024, 0.5628], ["O", "1a", 0.827, 0.1946, 0.324], ["O", "1a", 0.8277, 0.6276, 0.326], ["O", "1a", 0.8495, 0.1529, 0.5749], ["O", "1a", 0.8569, 0.7116, 0.0734], ["O", "1a", 0.8593, 0.1466, 0.0741], ["O", "1a", 0.9888, 0.0011, 0.6922], ["O", "1a", 0.9885, 0.4545, 0.6951]], "relaxed_in": "r²SCAN+U (U = 2.5 eV on Fe and 1 eV on V)", "starting_structure": "a calculated one from the Materials Project"}, "ground_state": {"method": "r²SCAN+U", "program": "dft", "energy_above_hull_meV_per_atom": 48}, "notes_on_the_results": {"notes": ["By their coarse meshes of k-points, the list's energies can be several meV off.", "The polarisation is averaged over about 0.1 eV, and is negative since it favours the minority spin.", "The magnetic order is undecided, since the lowest states are too close to rank with confidence. One of them has a net moment of 8.0 μB per formula unit, and the values are for another. Spins are parallel out to 3.04 Å, and opposed in all of the Fe1–V5 pairs at 3.06 Å and in none of the V2–V9 pairs at 3.07 Å. The pairs that O bridges at over 140° are V–O–V at 3.48 Å (142°), all parallel.", "This is the lowest state found from 135 collinear starts. The list's distances and energies, per Fe or V atom, are from rougher runs with fewer k-points, on the structure relaxed from parallel spins. With the two compared states relaxed and with the full k-points, this state lies 26 meV per Fe or V atom below parallel spins. The list leaves out further states, from −19.5 up.", "The electrons with a U may settle in several states, and this is the lowest that a search found in this cell.", "It isn't a half-metal: the majority spin has a gap of 0.56 eV, but the bands that touch have opposite spins.", "The crystal comes out as a metal with its U, which suits insulators: a U favours moments, and an order of charges or orbitals that would open a gap can be missed."]}}